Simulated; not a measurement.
{"material": "amorphous Ga₁₉Te₅₄Se₂₇", "family": "selector and phase-change alloys", "design": {"base": "Te", "second": "Se", "second_percent": 27, "third": "Ga", "third_percent": 19, "fourth": null, "fourth_percent": 0}, "nominal_atomic_percent": {"Ga": 19.0, "Se": 27.0, "Te": 54.0}, "method": "One cell of this glass, which learned potentials quenched from the melt and DFT then relaxed. One cell's values scatter about the glass's. The melts were cooled under a load, which was chosen to bring six trial glasses near their measured densities. So fast a quench leaves more disorder than a real glass has, and the composition may really crystallise or unmix. VASP then calculated the cells in r²SCAN+rVV10 at one k-point, without spin. A cell counts as relaxed if no force is over 0.15 eV/Å. A learned potential proposes how the ions follow a strain or a field, and directions in which it slides are pinned. That can leave one cell's modulus a fifth too high. The moduli are Voigt's averages, an upper bound. Neighbours are counted within 0.4 Å of the sum of their covalent radii but not across four-membered rings, and their means are over the atoms. The mean bond length averages each kind of bond's median. The formation energy is from the elements' crystals and molecules, whose runs had their own cutoff and k-meshes, with no correction. The electrons' responses are plain r²SCAN's. The spectrum is of independent electrons on a finer mesh, with the empty bands raised by HSE06's shift. Tauc's line is fitted where α is 100,000 to 400,000 per cm. The index is at 1550 nm, from that spectrum alone. The index leaves out the defects' absorption, below the Tauc gap or under 0.25 eV in r²SCAN. A nearly gapless cell's index can be a fifth from the others'.", "check_against_measurements": {"summary": "Against measurements on chalcogenide films and glasses, this method's mean error, and its root-mean-square error in a change, were: density 3% low and 4% (32 cases, and 1 with no value); Young's modulus 14% low and 20% (32 cases); index 7% high and 11% (18 cases); dielectric constant κ 4% high and 24% (8 cases, and 2 with no value); Tauc gap 22% low and 29% (27 cases). Over amorphous materials of all sorts, they were 1% high and 2% for 50 bond lengths, and 1% high and 13% for 53 coordination numbers. Between like materials the Tauc gap did no better than predicting no change. There were too few cases to judge dielectric constant κ. No formation energy or thermal conductivity was compared.", "properties": {"density": {"bar": "met", "least_change_taken_as_resolved": "10%"}, "Young's modulus": {"bar": "missed, with an error in a change of 20%, against a bar of 13% and 44% for predicting no change", "least_change_taken_as_resolved": "22%"}, "refractive index": {"bar": "missed, with an error in a change of 11%, against a bar of 3.5% and 22% for predicting no change", "least_change_taken_as_resolved": "13%"}, "mean bond length": {"bar": "missed, with an error in a change of 2.7% among films, against a bar of 2% and 22% for predicting no change", "least_change_taken_as_resolved": "4%"}, "mean coordination number": {"bar": "missed, with an error in a change of 13% (15% among films), against a bar of 10% and 69% for predicting no change", "least_change_taken_as_resolved": "17%"}}, "failed": {"Tauc gap, between like materials": "an error in a change of 29%, against a bar of 9% and 24% for predicting no change"}}, "atoms_in_the_cell": {"Ga": 18, "Se": 26, "Te": 52}, "density_g_per_cm3": 5.36, "youngs_modulus_gpa": 25.926, "mean_coordination": 2.688, "mean_bond_length_angstrom": 2.627, "formation_energy_ev_per_atom": -0.191, "bulk_modulus_gpa": 17.654, "shear_modulus_gpa": 10.327, "failures": [], "structure_from_the_learned_potential": {"cubic_cell_side_angstrom": 14.505, "positions_angstrom": {"Ga": [[13.945, 6.5, 12.154], [8.369, 6.433, 14.044], [12.743, 0.481, 13.559], [3.252, 12.113, 8.983], [12.531, 9.167, 10.268], [3.727, 11.492, 5.633], [11.048, 8.002, 13.343], [0.188, 11.196, 3.694], [5.985, 13.45, 2.867], [9.949, 1.256, 4.564], [13.47, 3.873, 0.495], [13.805, 12.11, 9.447], [12.076, 11.836, 12.117], [12.037, 11.665, 5.94], [13.102, 0.123, 3.957], [2.537, 14.294, 3.396], [0.888, 13.623, 6.521], [11.054, 4.263, 13.229]], "Se": [[1.293, 11.319, 5.864], [13.977, 1.574, 0.835], [14.314, 0.429, 11.7], [12.981, 13.905, 6.329], [4.689, 12.883, 7.257], [9.631, 11.874, 6.206], [12.958, 6.881, 10.002], [3.917, 12.223, 3.311], [12.065, 12.799, 14.254], [11.188, 4.427, 1.087], [1.21, 13.543, 8.927], [13.395, 4.146, 12.543], [6.141, 0.4, 4.753], [2.147, 0.848, 5.493], [9.934, 6.117, 12.138], [12.414, 10.661, 3.86], [13.313, 7.914, 13.942], [0.319, 13.421, 2.674], [11.862, 13.294, 10.206], [9.537, 8.198, 0.67], [2.488, 9.818, 8.825], [10.955, 14.241, 3.073], [5.454, 14.392, 0.732], [14.15, 10.655, 11.387], [10.604, 9.837, 11.656], [0.259, 5.632, 1.52]], "Te": [[2.105, 6.577, 12.076], [11.25, 3.501, 4.89], [5.835, 6.474, 2.938], [11.856, 2.186, 9.401], [6.892, 9.591, 8.939], [2.461, 9.966, 12.806], [7.866, 4.479, 5.373], [6.581, 9.788, 13.152], [2.08, 4.292, 2.694], [1.373, 9.454, 2.158], [7.948, 4.119, 0.678], [8.3, 0.979, 14.283], [4.453, 12.59, 11.296], [8.117, 2.674, 7.799], [2.014, 5.024, 6.241], [5.059, 4.766, 9.781], [6.871, 9.707, 5.109], [9.666, 7.9, 4.026], [2.388, 3.84, 12.889], [7.194, 3.499, 11.309], [1.232, 3.324, 9.747], [10.212, 7.597, 6.731], [5.446, 3.827, 13.816], [10.166, 4.282, 8.938], [7.624, 2.074, 3.523], [6.669, 9.281, 2.38], [13.859, 3.043, 7.699], [13.182, 10.124, 7.828], [1.8, 0.834, 13.324], [7.832, 6.549, 7.632], [9.634, 10.984, 8.61], [3.641, 1.49, 1.69], [9.256, 0.266, 6.94], [12.143, 6.965, 3.052], [4.366, 8.982, 5.947], [8.147, 12.004, 2.32], [4.423, 10.185, 0.26], [13.82, 2.62, 4.354], [8.181, 12.637, 14.105], [3.93, 5.756, 1.105], [13.212, 6.685, 5.55], [2.046, 5.908, 9.078], [1.01, 11.355, 0.153], [4.432, 8.816, 10.151], [6.022, 7.003, 13.013], [7.345, 1.022, 10.13], [10.518, 1.692, 12.582], [4.557, 2.882, 7.832], [3.94, 0.802, 11.433], [1.382, 7.535, 5.238], [7.4, 12.173, 10.002], [4.953, 4.613, 5.66]]}}, "structure_relaxed_by_dft": {"cubic_cell_side_angstrom": 14.55, "positions_angstrom": {"Ga": [[13.928, 6.57, 12.224], [8.345, 6.396, 14.05], [12.837, 0.511, 13.678], [3.158, 12.122, 8.999], [12.55, 9.204, 10.33], [3.72, 11.526, 5.634], [10.958, 7.998, 13.355], [0.23, 11.306, 3.653], [6.023, 13.509, 2.905], [9.981, 1.32, 4.537], [13.481, 3.925, 0.49], [13.778, 12.235, 9.456], [12.063, 11.909, 12.159], [12.072, 11.608, 5.896], [13.133, 0.057, 3.965], [2.561, 14.383, 3.437], [0.874, 13.646, 6.528], [11.061, 4.271, 13.246]], "Se": [[1.274, 11.354, 5.855], [14.102, 1.665, 0.86], [14.362, 0.422, 11.757], [12.998, 13.867, 6.31], [4.618, 12.923, 7.296], [9.663, 11.809, 6.126], [13.029, 6.938, 10.027], [3.916, 12.311, 3.329], [12.155, 12.839, 14.325], [11.185, 4.461, 1.071], [1.163, 13.637, 8.936], [13.403, 4.19, 12.573], [6.204, 0.351, 4.843], [2.063, 0.901, 5.524], [9.903, 6.092, 12.127], [12.491, 10.737, 3.761], [13.193, 7.895, 14.041], [0.351, 13.518, 2.636], [11.833, 13.392, 10.266], [9.476, 8.174, 0.657], [2.379, 9.836, 8.884], [11.025, 14.445, 2.966], [5.508, 14.501, 0.78], [14.147, 10.766, 11.393], [10.595, 9.876, 11.678], [0.202, 5.639, 1.64]], "Te": [[2.023, 6.866, 12.37], [11.282, 3.609, 4.743], [5.946, 6.462, 2.96], [12.075, 2.049, 8.99], [6.888, 9.627, 8.895], [2.485, 10.002, 12.78], [7.876, 4.477, 5.479], [6.512, 9.762, 13.188], [2.08, 4.303, 2.758], [1.455, 9.501, 2.188], [7.934, 4.081, 0.695], [8.45, 0.907, 14.38], [4.411, 12.478, 11.32], [8.136, 2.556, 7.876], [2.072, 5.232, 6.419], [5.257, 4.759, 9.8], [6.905, 9.763, 5.226], [9.698, 7.799, 4.152], [2.394, 3.803, 12.789], [7.169, 3.335, 11.47], [1.336, 3.475, 9.935], [10.37, 7.439, 6.81], [5.475, 3.849, 13.925], [10.283, 4.139, 8.917], [7.591, 2.089, 3.593], [6.706, 9.321, 2.452], [14.014, 3.402, 7.594], [13.22, 10.199, 7.873], [1.883, 0.931, 13.212], [7.922, 6.519, 7.743], [9.689, 10.967, 8.567], [3.665, 1.53, 1.738], [9.344, 0.259, 6.921], [12.161, 7.001, 3.011], [4.361, 9.013, 5.975], [8.2, 12.054, 2.367], [4.376, 9.928, 0.389], [13.838, 2.611, 4.575], [8.223, 12.643, 14.18], [3.92, 5.838, 1.227], [13.345, 7.094, 5.494], [2.246, 6.054, 9.256], [0.627, 10.977, 14.541], [4.391, 8.894, 10.16], [6.008, 6.99, 13.003], [7.294, 0.847, 10.161], [10.63, 1.663, 12.641], [4.604, 2.91, 7.838], [4.082, 0.664, 11.349], [1.546, 7.666, 5.18], [7.548, 12.19, 9.965], [4.995, 4.679, 5.688]]}}, "run_times": ["melt and quench on a learned NEP in LAMMPS, and an anneal on PET-MAD-S 1.6, 6 runs (96 to 104 atoms): 1,057 to 1,280 s each on 4 vCPUs (AMD EPYC).", "r²SCAN+rVV10 relaxation in VASP, 6 runs (96 to 104 atoms): 404 to 3,233 s each on 16 vCPUs (AMD EPYC, Intel Xeon).", "a step, with no result, 4 runs: 99 to 141 s each on 16 vCPUs (AMD EPYC, Intel Xeon).", "r²SCAN+rVV10 elastic constants in VASP, 6 runs (96 to 104 atoms): 920 to 2,356 s each on 16 vCPUs (AMD EPYC, Intel Xeon).", "HSE06 levels in VASP, 4 runs (96 to 104 atoms): 216 to 394 s each on 16 vCPUs (AMD EPYC, Intel Xeon).", "r²SCAN optical spectrum in VASP, 4 runs (96 to 104 atoms): 453 to 1,643 s each on 16 vCPUs (AMD EPYC, Intel Xeon)."]}